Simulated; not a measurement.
{"material": "amorphous SiO₂/largely crystalline HfO₂ with an oxide layer of 50% Ba and 50% W", "family": "dipole layers between amorphous silica and largely crystalline hafnia", "design": {"dopant": "Ba", "codopant": "W", "share": 50}, "added_cations_1e14_per_cm2": {"Ba": 3.63, "W": 3.63}, "method": "Learned potentials made this structure. NEP89 quenched the two films, and PET-MAD relaxed them, and then, with every mass set to 25 u, melted the middle of the stack at 5000 K, held it at 3200 K for 4.5 ps, cooled it to 1400 K in 9 ps and then to 100 K, and relaxed it. r²SCAN at 500 eV (PAW, Γ point, dipole correction) then relaxed it for up to 12 steps, towards 0.12 eV/Å. Atoms tagged 0 stayed where the potentials put them, and those tagged 2 moved as one body. The undoped stacks' and crystalline oxides' values were calculated beforehand in the DFT code, with the same PAW files. A threshold shift is the vacuum step of a blank, which is the same stack with a layer of HfO₂, less this stack's.", "check_against_measurements": "This method missed its check: for six elements, differences between mean shifts were 0.32 V off, where 0.25 was allowed and predicting no change gives 0.44. That supports a large change's direction, and not its size. The other quantities are unchecked. No measured shift was compared for Ba. No measured shift was compared for W.", "limits": "There is no silicon channel, gate metal or fixed charge, and the layer was put at the interface by hand. The potentials have no explicit long-range electrostatics. PET-MAD's energies favour large dipoles more than r²SCAN's do, so it probably exaggerates differences between layers. The slab's free faces can set its gap. The melt's height is fixed by an assumed volume for each oxide, which the added thickness mostly repeats.", "note": "This is one small glass. Its step scatters from glass to glass by 0.6 to 1.2 V, depending on the layer, so only the mean of many is a prediction. A state's shares are as the DFT code divides it among the atoms, and another division would give other shares.", "zero_of_the_shifts": "The blank only adds HfO₂ to HfO₂, which should shift nothing, yet its vacuum step lies 0.26 ± 0.05 V from that of the stack with no layer, for an unknown cause. So the zero of these shifts is unsure by about that much, and those from the blank were mostly more negative than the measured ones.", "threshold_shift_of_all_cells_V": {"mean": -0.804, "standard_error": 0.086, "cells": 128, "mean_from_the_stack_with_no_layer": -0.54}, "r2SCAN": {"vacuum_step_hafnia_less_silica_eV": -0.993, "slab_gap_eV": 2.702, "highest_filled_state_shares": {"O": 0.93, "Si": 0.0, "Hf": 0.03, "Ba": 0.02, "W": 0.02}, "lowest_empty_state_shares": {"O": 0.38, "Si": 0.0, "Hf": 0.05, "Ba": 0.01, "W": 0.57}, "threshold_shift_V": -0.098, "largest_force_left_eV_per_angstrom": 0.098, "dopants": {"Ba": {"effective_coordination_number": 4.75, "oxygen_bond_angstrom": 2.642, "share_of_its_oxygens_on_Si": 0.31, "share_of_its_oxygens_on_Hf": 0.38}, "W": {"effective_coordination_number": 4.71, "oxygen_bond_angstrom": 1.858, "share_of_its_oxygens_on_Si": 0.0, "share_of_its_oxygens_on_Hf": 0.68}}, "Si_O_Si_bridges": 46, "oxygens_on_one_Si": 4, "O_O_bonds": 0}, "structure_from_the_learned_potentials": {"cell_angstrom": [10.5, 10.5, 31.0], "elements": "O O O Si O O Si Si O O O O O O Si O O Si Si O O O Si O O Si Si Si Si O O O Si Si O O O O O O O O O Si O Si O O O O O O Si Si Si O Si O Si O Si O O Si O Si Si O O O O O O O Hf Hf O O O Hf O O O Hf O Hf Hf O O O O Hf O Hf O O Hf O Hf O Hf O O Hf O Hf O O O O O O Hf O O O O Hf Hf Hf O O O O O Hf O Hf O O O Hf Hf Hf O O Hf O Hf O O O O O Ba O O O W O Ba W O O O O O O W Ba Ba O O W O O O O", "tags": "010101000100110001111001111100000010100001110011001100111000000011110011212111122111122221111111211112222122122221112211222111121211211221221121111111111111111111111111", "positions_angstrom": [[1.491, 1.993, 9.093], [2.194, 4.302, 10.511], [9.067, 2.102, 5.587], [4.299, 9.763, 13.408], [9.126, 8.83, 7.745], [2.666, 6.07, 12.391], [10.117, 4.784, 8.469], [3.852, 3.66, 6.756], [1.049, 8.034, 7.812], [4.312, 10.399, 10.582], [8.272, 7.332, 5.745], [5.706, 0.946, 8.314], [7.493, 2.072, 10.073], [0.254, 10.144, 9.306], [5.2, 6.271, 7.371], [8.322, 10.027, 5.55], [3.523, 3.583, 8.316], [0.689, 0.977, 10.08], [2.158, 4.523, 12.142], [0.528, 4.486, 12.507], [5.318, 8.126, 10.42], [2.605, 4.09, 5.844], [10.39, 8.672, 8.748], [1.761, 0.538, 11.253], [9.173, 6.203, 11.937], [8.438, 2.097, 11.416], [5.683, 9.622, 10.917], [9.728, 4.715, 11.594], [1.323, 4.971, 6.219], [8.034, 4.657, 5.941], [4.728, 7.453, 6.365], [4.507, 6.543, 8.818], [7.152, 0.854, 9.065], [3.943, 8.838, 6.661], [2.693, 7.835, 10.457], [4.949, 4.838, 6.666], [10.09, 4.692, 10.035], [9.481, 3.463, 7.765], [6.614, 1.457, 5.868], [8.233, 0.871, 7.846], [0.058, 4.29, 5.479], [6.98, 10.083, 10.083], [2.828, 3.513, 13.122], [3.969, 7.9, 9.478], [1.112, 4.947, 7.847], [1.286, 8.006, 6.199], [9.964, 1.666, 10.865], [3.661, 2.288, 10.606], [4.82, 10.1, 6.234], [6.773, 6.34, 7.632], [8.532, 3.688, 11.87], [10.086, 7.67, 9.958], [9.26, 3.594, 6.148], [5.319, 1.043, 6.724], [2.681, 3.076, 9.578], [3.258, 8.577, 12.958], [3.342, 0.932, 11.379], [9.29, 6.03, 7.83], [9.034, 8.709, 6.12], [0.013, 8.662, 5.471], [8.076, 6.075, 6.748], [2.578, 8.879, 5.811], [1.52, 6.485, 5.722], [8.101, 0.973, 6.224], [5.718, 9.509, 12.563], [2.347, 7.599, 12.03], [9.8, 7.683, 11.548], [0.768, 7.939, 12.266], [3.565, 8.89, 8.24], [4.25, 2.17, 6.328], [3.704, 0.704, 12.942], [8.073, 1.222, 12.651], [6.984, 5.402, 24.823], [5.753, 8.671, 19.601], [4.272, 5.639, 24.922], [4.681, 9.561, 20.962], [2.651, 6.326, 21.997], [8.589, 2.486, 19.872], [7.676, 4.004, 21.742], [4.388, 1.737, 24.962], [8.296, 0.288, 24.964], [5.414, 0.541, 17.671], [7.953, 8.093, 17.658], [9.84, 1.416, 20.956], [2.916, 8.408, 20.256], [7.053, 7.33, 24.136], [1.489, 3.595, 23.353], [5.35, 7.352, 25.355], [0.069, 3.52, 24.942], [10.002, 6.76, 16.631], [3.745, 7.869, 16.763], [3.98, 9.986, 16.845], [3.58, 0.34, 20.023], [1.58, 7.641, 16.679], [8.416, 1.38, 22.541], [5.236, 3.409, 21.511], [9.646, 9.11, 24.758], [2.3, 3.565, 21.457], [4.18, 5.096, 21.211], [6.17, 0.489, 21.398], [1.812, 10.015, 19.645], [8.112, 8.088, 25.529], [8.399, 6.212, 22.991], [9.262, 5.139, 24.516], [5.779, 1.986, 23.529], [6.707, 2.351, 20.652], [2.802, 2.146, 23.88], [4.982, 5.426, 23.108], [9.002, 10.372, 20.145], [2.417, 5.052, 24.359], [3.066, 0.029, 25.122], [8.571, 9.043, 23.047], [6.474, 3.908, 23.374], [8.357, 5.462, 19.093], [3.48, 9.669, 22.77], [5.631, 6.036, 20.401], [10.345, 6.799, 25.002], [4.261, 8.966, 24.592], [10.03, 5.201, 17.956], [6.783, 7.051, 19.133], [4.719, 3.687, 25.437], [5.58, 0.047, 25.082], [8.107, 3.326, 24.421], [3.469, 2.699, 18.904], [1.237, 3.879, 17.985], [9.569, 8.762, 21.135], [1.008, 1.781, 19.744], [9.473, 1.831, 24.299], [0.244, 4.961, 20.089], [0.294, 0.382, 24.909], [5.665, 6.304, 17.531], [9.037, 5.503, 21.131], [6.916, 0.146, 23.456], [1.6, 6.825, 20.236], [9.612, 3.871, 16.632], [2.965, 7.38, 24.818], [1.775, 0.25, 23.389], [4.543, 9.746, 14.968], [1.381, 6.857, 23.61], [5.886, 8.801, 23.189], [0.41, 1.909, 22.781], [10.459, 4.897, 22.853], [0.923, 8.826, 23.725], [6.04, 2.732, 18.79], [9.916, 10.349, 13.498], [8.042, 7.861, 14.805], [1.302, 6.521, 18.24], [0.398, 8.484, 19.593], [4.346, 6.022, 16.325], [6.075, 2.599, 16.065], [6.737, 6.963, 12.858], [2.022, 3.437, 19.534], [0.338, 8.711, 15.519], [4.131, 4.206, 16.768], [2.114, 9.618, 17.625], [2.48, 6.055, 15.742], [0.198, 7.128, 21.758], [8.878, 10.174, 16.08], [8.974, 8.371, 16.193], [8.327, 1.855, 17.304], [1.758, 3.535, 15.375], [8.719, 8.69, 12.07], [3.431, 1.485, 16.499], [4.904, 2.372, 17.312], [2.928, 5.185, 19.614], [5.184, 6.087, 14.812], [0.796, 10.269, 21.516], [8.23, 7.394, 20.642]]}, "structure_after_r2SCAN": {"cell_angstrom": [10.5, 10.5, 31.0], "elements": "O O O Si O O Si Si O O O O O O Si O O Si Si O O O Si O O Si Si Si Si O O O Si Si O O O O O O O O O Si O Si O O O O O O Si Si Si O Si O Si O Si O O Si O Si Si O O O O O O O Hf Hf O O O Hf O O O Hf O Hf Hf O O O O Hf O Hf O O Hf O Hf O Hf O O Hf O Hf O O O O O O Hf O O O O Hf Hf Hf O O O O O Hf O Hf O O O Hf Hf Hf O O Hf O Hf O O O O O Ba O O O W O Ba W O O O O O O W Ba Ba O O W O O O O", "tags": "010101000100110001111001111100000010100001110011001100111000000011110011212111122111122221111111211112222122122221112211222111121211211221221121111111111111111111111111", "positions_angstrom": [[1.491, 1.993, 9.093], [2.23, 4.282, 10.539], [9.067, 2.102, 5.587], [4.36, 9.724, 13.418], [9.126, 8.83, 7.745], [2.64, 6.045, 12.433], [10.117, 4.784, 8.469], [3.852, 3.66, 6.756], [1.049, 8.034, 7.812], [4.357, 10.384, 10.605], [8.272, 7.332, 5.745], [5.706, 0.946, 8.314], [7.497, 2.072, 10.07], [0.268, 10.145, 9.294], [5.2, 6.271, 7.371], [8.322, 10.027, 5.55], [3.523, 3.583, 8.316], [0.706, 0.968, 10.084], [2.16, 4.487, 12.179], [0.535, 4.416, 12.485], [5.352, 8.126, 10.385], [2.605, 4.09, 5.844], [10.39, 8.672, 8.748], [1.789, 0.527, 11.247], [9.244, 6.212, 11.95], [8.455, 2.095, 11.408], [5.728, 9.596, 10.92], [9.744, 4.707, 11.592], [1.323, 4.971, 6.219], [8.034, 4.657, 5.941], [4.728, 7.453, 6.365], [4.507, 6.543, 8.818], [7.152, 0.854, 9.065], [3.943, 8.838, 6.661], [2.731, 7.818, 10.483], [4.949, 4.838, 6.666], [10.098, 4.702, 10.03], [9.481, 3.463, 7.765], [6.614, 1.457, 5.868], [8.233, 0.871, 7.846], [0.058, 4.29, 5.479], [7.013, 10.075, 10.072], [2.859, 3.484, 13.149], [3.988, 7.903, 9.482], [1.112, 4.947, 7.847], [1.286, 8.006, 6.199], [9.979, 1.658, 10.859], [3.681, 2.258, 10.597], [4.82, 10.1, 6.234], [6.773, 6.34, 7.632], [8.54, 3.686, 11.844], [10.092, 7.7, 9.981], [9.26, 3.594, 6.148], [5.319, 1.043, 6.724], [2.693, 3.065, 9.587], [3.327, 8.529, 12.984], [3.373, 0.91, 11.393], [9.29, 6.03, 7.83], [9.034, 8.709, 6.12], [0.013, 8.662, 5.471], [8.076, 6.075, 6.748], [2.578, 8.879, 5.811], [1.52, 6.485, 5.722], [8.101, 0.973, 6.224], [5.775, 9.471, 12.564], [2.387, 7.579, 12.055], [9.852, 7.701, 11.579], [0.818, 7.971, 12.283], [3.565, 8.89, 8.24], [4.25, 2.17, 6.328], [3.738, 0.66, 12.958], [8.095, 1.203, 12.635], [7.763, 5.337, 25.123], [6.574, 8.604, 19.965], [5.05, 5.574, 25.223], [5.429, 9.513, 21.256], [3.435, 6.304, 22.294], [9.319, 2.406, 20.18], [8.449, 3.937, 22.045], [5.167, 1.671, 25.262], [9.074, 0.222, 25.265], [5.997, 0.368, 17.775], [8.634, 7.921, 17.835], [10.59, 1.364, 21.262], [3.686, 8.362, 20.522], [7.832, 7.264, 24.436], [2.268, 3.53, 23.654], [6.129, 7.287, 25.656], [0.848, 3.454, 25.242], [10.689, 6.596, 16.834], [4.358, 7.83, 17.004], [4.482, 9.939, 16.934], [4.332, 0.302, 20.324], [2.198, 7.557, 16.972], [9.195, 1.305, 22.844], [5.996, 3.344, 21.813], [10.425, 9.044, 25.058], [3.087, 3.53, 21.75], [4.931, 5.027, 21.524], [6.929, 0.426, 21.701], [2.561, 9.979, 19.952], [8.891, 8.022, 25.829], [9.178, 6.147, 23.292], [10.041, 5.074, 24.816], [6.558, 1.92, 23.829], [7.435, 2.273, 20.958], [3.581, 2.08, 24.181], [5.761, 5.361, 23.408], [9.8, 10.312, 20.416], [3.196, 4.986, 24.66], [3.845, -0.037, 25.422], [9.35, 8.978, 23.348], [7.252, 3.842, 23.674], [9.104, 5.382, 19.4], [4.256, 9.608, 23.065], [6.384, 5.919, 20.659], [11.124, 6.734, 25.302], [5.04, 8.901, 24.892], [10.734, 5.077, 18.237], [7.524, 6.977, 19.427], [5.498, 3.621, 25.737], [6.358, -0.018, 25.382], [8.886, 3.261, 24.721], [4.193, 2.665, 19.179], [2.011, 3.857, 18.245], [10.318, 8.69, 21.431], [1.753, 1.759, 20.043], [10.252, 1.766, 24.599], [0.999, 4.816, 20.376], [1.073, 0.316, 25.21], [6.274, 6.292, 17.859], [9.811, 5.427, 21.437], [7.694, 0.081, 23.757], [2.372, 6.792, 20.53], [10.313, 3.653, 17.015], [3.744, 7.314, 25.118], [2.554, 0.184, 23.689], [4.664, 9.691, 14.968], [2.16, 6.791, 23.911], [6.665, 8.735, 23.489], [1.186, 1.855, 23.078], [11.25, 4.842, 23.154], [1.702, 8.76, 24.025], [6.74, 2.474, 19.073], [9.916, 10.39, 13.598], [8.744, 7.612, 14.922], [1.945, 6.483, 18.554], [1.169, 8.443, 19.909], [4.973, 5.935, 16.668], [6.783, 2.52, 16.378], [6.982, 7.012, 13.138], [2.746, 3.417, 19.821], [0.942, 8.659, 15.821], [4.84, 4.113, 17.073], [2.743, 9.607, 17.9], [3.111, 5.936, 16.094], [0.955, 7.052, 22.032], [9.309, 9.992, 16.158], [9.605, 8.202, 16.337], [9.011, 1.62, 17.682], [2.395, 3.412, 15.637], [8.778, 8.702, 12.136], [4.055, 1.482, 16.717], [5.581, 2.246, 17.587], [3.67, 5.165, 19.905], [5.789, 5.988, 15.139], [1.56, 10.223, 21.818], [8.997, 7.323, 20.92]]}, "run_times": ["melt and quench of 2 cells with the learned potential PET-MAD, 64 runs (168 atoms): 2,217 to 6,016 s each on 4 vCPUs (AMD EPYC, Intel Xeon).", "r²SCAN relaxation, 128 runs (168 atoms): 144 to 1,282 s each on 16 vCPUs (AMD EPYC, Intel Xeon).", "HSE06 single point, 4 runs (168 atoms): 447 to 1,241 s each on 16 vCPUs (AMD EPYC, Intel Xeon)."]}